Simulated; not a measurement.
{"film": "amorphous InGaZnO₄", "defect": "one added F", "series": "Added F atoms in amorphous InGaZnO₄, from site to site", "method": "Plane-wave PAW DFT in our DFT code, at the one k-point (¼, ¼, ¼) and at the film's own fixed lattice. r²SCAN found the structures, with the middle of a smooth cutoff at 330 eV in the searches and then at 540 eV. HSE06, DD-PBE0 and HISS are single points at those structures, at 510 eV. DD-PBE0 has 1/ε∞ = 0.276 of exact exchange, by the film's calculated ε∞, and HISS is a double range-separated hybrid. An even number of electrons was relaxed without spin, and then tested for a lower magnetic state in r²SCAN, but not in the hybrids. \"HSE06, relaxed\" is no single point, but has each structure converged again in HSE06. At each charge DFT relaxed starting structures about the site. Where a first round of those gave a form of the wanted sort, with an even number of electrons, a learned potential proposed more. The lowest form of that sort was taken, which needn't be the lowest in the cell. Where hops were searched, it then settled, step by step, into any lower minimum that it reaches with its charge kept, either over less than 0.2 eV or, if that minimum is no hop away, by a way no higher than its lowest hop. The film wasn't annealed about it. Only the ion F⁻ was searched, between the film's atoms or in the place of an O that it pushes out. The first starts lay within about 3.5 Å of the chosen O, and were followed wherever they relaxed to. A formation energy has the Fermi level at the same method's conduction edge, counts F from ½F₂ at rest, and has Kumagai and Oba's correction for a charge's images. The edges are from a 2×2×2 mesh through Γ. Electrons that spread over more than a quarter of the atoms are the band's, and give no value. Atoms' charges and spins, lengths and harmonic wavenumbers are r²SCAN's, the last with all but the defect's own atoms held. A free energy adds the ideal gases, those atoms' modes and an O₂'s spin states, less the chosen O's three modes for each O of the film that those atoms include or replace, and no other change in the film's vibrations or edges. To see whether the glass itself had relaxed, each of r²SCAN's forms was undone and relaxed, which can miss a gain. A form one hop away wasn't, and may include one. It's the end of a hop that was recorded, and others may end lower. In, Ga and Zn count as bonded to O, F or N within 2.65, 2.35 and 2.5 Å, and to Cl within 0.35 more. Two anions are bonded within 2.1 Å, or 2.3 with Cl. A metal's count of O leaves out an added O₂. Its bond to O is broken or made if it passes that length by 0.15 Å on both sides. Coordinates are in Å from the middle of the defect's anions, or from the O that has most of a lone hole, as are a form's distances to the chosen site and to other forms. The film's change leaves out any atom that is added or taken out, with its bonds.", "film's_making": "The film is modelled by 8 cubic, periodic and stoichiometric cells of 168 atoms, with no surface and no hydrogen of their own. A learned potential cooled each from a melt, at 10 K/ps from 1,900 to 700 K, at no pressure. r²SCAN relaxed the cells to zero pressure, though a cube keeps a shear stress of about 1 GPa, and aged them: it put a vacancy (neutral, and +2) or a proton at each O, or a hydride beside each metal atom, relaxed, undid that and relaxed again, and kept any form that was over 0.04 eV lower with no O–O or metal–metal bond. A wider search can still find lower ones. A sputtered or ALD film isn't made so, and its structure may differ.", "known_errors": "At 30 sites of ten such defects in three compositions, r²SCAN's search was repeated with up to twice the starts and other random shakes. Of their 55 forms, 51 kept their energy within 0.05 eV. The other four differed by 0.3 to 0.5 eV (20 to 35% of r²SCAN's mean gap), two each way, so a search can miss a lower form. In cells four times as large, relaxed again in r²SCAN at the lower cutoff and with no new search, 55 formation energies moved by 0.13 eV, and 39 levels by 0.12 (root mean squares; both about 9% of that gap). Those of charged added O, of two holes and of two trapped electrons moved by up to 0.5. At the same structures, 16 r²SCAN levels differed in VASP by 0.04 eV, and 47 formation energies by 0.08 (root mean squares; 3 and 6% of that gap).", "lab_check": "No energy or level of this defect in an amorphous film was compared with a measurement, so those and their trends with composition are unchecked. In crystals, the enthalpies of making ZnF₂ and GaF₃ from their metals' oxides and F₂, with O₂ given off, were compared with measured ones, at 298 K and with r²SCAN's harmonic modes. HSE06's were 2.5% off (0.05 eV for each F; a root mean square), within our bar of 0.2 eV, r²SCAN's and DD-PBE0's 3%, and HISS's 6%. HSE06's gap of amorphous InGaZnO₄ is 21% under measured ones, and DD-PBE0's and HISS's are 8 to 9% over.", "cell": {"atoms": "In24 Ga24 Zn24 O96", "side_Å": 12.96, "film's_density_g/cm³": 5.84}, "site": "cell 4, site 130, an O that was chosen at random, apart from its cell's others", "cell's_gap_eV": {"r²SCAN": 1.54, "HSE06": 2.65, "DD-PBE0": 3.6, "HISS": 3.55, "HSE06, relaxed": 2.73}, "calculated_static_permittivity_in_the_correction": 13.1, "charges": [{"charge": "−1", "starting_structures": "54", "it_is": "a fluoride ion", "its_anions": [{"atom": "F", "its_metals_(and_how_many_O_each_has)": "In at 2.10 Å (4 O), Zn at 2.24 Å (4 O), In at 2.32 Å (5 O)", "Bader_charge_e": -0.8}], "from_the_chosen_site_Å": 4.25, "film's_change": {"furthest_move": "Zn by 1.41 Å", "move_over_0.5_Å": "3 Zn, 7 O and 2 Ga", "bonds_broken": "1 In–O, 1 Ga–O and 4 Zn–O", "bonds_made": "1 In–O and 4 Zn–O"}, "atoms_within_3.5_Å_xyz": "F 0.00 0.00 0.00; In -0.24 -1.71 1.20; Zn -0.86 1.52 1.40; In 1.91 1.21 -0.49; O 0.45 2.49 0.33; O -1.14 -0.26 2.42; O 0.25 -2.65 -0.61; Ga -2.46 0.47 -1.17; O -1.42 -0.55 -2.31; O -2.68 1.05 0.64; O 2.76 -0.61 -1.21; O 1.26 1.33 -2.49; Ga -0.97 -2.28 -1.95; O 2.70 0.87 1.52; O 1.66 -2.08 2.01", "its_own_atoms'_wavenumbers_cm⁻¹": [423, 268, 178], "formation_energy_eV": {"r²SCAN": -3.43, "HSE06": -3.41, "DD-PBE0": -3.87, "HISS": -4.14, "HSE06, relaxed": -3.43}, "of_which_the_images'_correction_in_r²SCAN_eV": 0.09, "to_add_for_a_free_energy_eV": {"against": "1 bar of F₂"}}], "notes": ["At charge −1, this is the form into which it settled while its hops were searched, 0.16 eV under the first search's lowest in r²SCAN.", "At charge −1, the film doesn't go back once the defect is undone, but in r²SCAN stays 0.18 eV over where it began."], "note_on_the_runs": "A run of rough relaxations has up to four, with the time of all and the steps of the longest.", "run_times": ["rough r²SCAN relaxations of a search, in our DFT code, 20 runs (168 to 169 atoms): 55 to 2,140 s each on 4 vCPUs (AMD EPYC, Intel Xeon).", "relaxations with a learned potential, and not DFT (169 atoms): 8 s on one shared H100.", "r²SCAN relaxation and single point, in our DFT code, 4 runs (168 to 169 atoms): 324 to 401 s each on 8 vCPUs (Intel Xeon).", "single points in HSE06, DD-PBE0, HISS, with the search for lower states, in our DFT code, 2 runs (169 atoms): 39 to 42 s each on one H100.", "HSE06 relaxation and single point, in our DFT code, 2 runs (169 atoms): 23 to 37 s each on one H100.", "r²SCAN force constants by finite differences, in our DFT code, 3 runs (168 to 169 atoms): 189 to 215 s each on 8 vCPUs (AMD EPYC).", "the molecule F₂ in each method, with its modes, in our DFT code (2 atoms): 120 s on 8 vCPUs (AMD EPYC).", "r²SCAN relaxation and single point, in our DFT code (168 atoms): 13 s on one H200.", "single points in HSE06, DD-PBE0, HISS, with the search for lower states, in our DFT code (168 atoms): 51 s on one H200.", "HSE06 relaxation and single point, in our DFT code (168 atoms): 25 s on one H200.", "single points in r²SCAN, HSE06, DD-PBE0, HISS, with the search for lower states, in our DFT code (168 atoms): 118 s on one H200.", "single points in HSE06, with the search for lower states, in our DFT code (168 atoms): 38 s on one H200."]}